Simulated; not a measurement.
{"formula": "Pb2SiO4", "space_group": "P-1", "property": "elastic stiffness", "method": {"name": "r²SCAN, from the stresses under strains of about 1% with the atoms relaxed, at 0 K", "program": "dft", "known_error": "In our tests of r²SCAN on semiconductors and insulators without moments, the bulk modulus was typically 6% from the measured one (167 crystals), and the shear modulus 4%, mostly too high (57)."}, "notes": ["The constants are the independent ones, in Voigt's notation, with x along a and y in the plane of a and b.", "The first three moduli are a polycrystal's, as Hill's means of Reuss's and Voigt's bounds, and they give the sound speeds and the Debye temperature. The hydrostatic bulk modulus is a single crystal's, in the limit of zero pressure. The minimum conductivity is Cahill's estimate of what vibrations alone would carry in the same solid fully disordered, at high temperature, and isn't the crystal's.", "An elastically stable crystal can still have unstable vibrations.", "The values leave out spin–orbit coupling.", "The remaining notes are on the crystal's structure and ground state.", "The gap in r²SCAN is typically 20 to 30% too narrow, by our tests.", "With spin–orbit coupling a gap in r²SCAN is usually too narrow, so it needn't be nearer the real one than the gap without."], "caution": "Some of these results are doubtful; see the notes after them.", "values": {"bulk_modulus_GPa": 49.0, "shear_modulus_GPa": 18.8, "young_modulus_GPa": 49.9, "poisson_ratio": 0.33, "elastically_stable": true, "elastic_constants_GPa": {"C11": 97.3, "C12": 30.0, "C13": 22.8, "C22": 104, "C23": 20.8, "C33": 123, "C44": 11.2, "C55": 10.5, "C66": 29.3, "C14": -0.7, "C15": -0.5, "C16": -9.5, "C24": 2.9, "C25": -3.0, "C26": -1.5, "C34": -5.0, "C35": -10.7, "C36": -8.6, "C45": -6.6, "C46": -1.2, "C56": -0.3}, "density_g_per_cm3": 7.44, "hydrostatic_bulk_modulus_GPa": 45.6, "bulk_modulus_bounds_GPa": [45.6, 52.4], "shear_modulus_bounds_GPa": [10.6, 26.9], "universal_anisotropy_index": 7.8, "bulk_over_shear_modulus": 2.61, "young_moduli_along_x_y_z_GPa": [83.9, 91.7, 83.3], "linear_compressibilities_along_x_y_z_per_TPa": [7.19, 6.05, 8.66], "longitudinal_sound_speed_km_per_s": 3.15, "transverse_sound_speed_km_per_s": 1.59, "mean_sound_speed_km_per_s": 1.78, "debye_temperature_K": 210, "minimum_lattice_thermal_conductivity_W_per_m_K": 0.55}, "measured": ["Measured on Pb2SiO4 (P2/m): density 7600 kg/m³, or 7.6 g/cm³.", "Measured on Pb2SiO4 (P2/m): density 7600 kg/m³.", "Measured on Pb2SiO4 (monoclinic): density 7.6 g/cm³ (298 K)."], "structure": {"cell": {"a": 7.189, "b": 7.227, "c": 9.975, "alpha": 88.61, "beta": 77.73, "gamma": 63.57}, "sites": [["Pb", "2i", 0.1536, 0.2644, 0.1899], ["Pb", "2i", 0.2352, 0.0058, 0.5365], ["Pb", "2i", 0.2572, 0.4954, 0.4831], ["Pb", "2i", 0.3166, 0.2055, 0.8144], ["Si", "2i", 0.2237, 0.7414, 0.1566], ["Si", "2i", 0.3479, 0.6879, 0.8356], ["O", "2i", 0.0145, 0.7272, 0.2443], ["O", "2i", 0.0999, 0.3121, 0.4149], ["O", "2i", 0.2114, 0.773, 0.9943], ["O", "2i", 0.2122, 0.6222, 0.7526], ["O", "2i", 0.2636, 0.9198, 0.2225], ["O", "2i", 0.3992, 0.1911, 0.5872], ["O", "2i", 0.4152, 0.8559, 0.7582], ["O", "2i", 0.432, 0.5187, 0.1575]], "relaxed_in": "r²SCAN", "starting_structure": "a calculated one from the Materials Cloud three-dimensional crystals database, as copied in the data set Massive Atomic Diversity"}, "ground_state": {"method": "r²SCAN", "program": "dft", "energy_above_hull_meV_per_atom": 0, "magnetic_order": "none"}, "notes_on_the_results": {"notes": ["The crystal is so anisotropic that its polycrystal's shear modulus, and what follows from that, is only a rough guide."]}, "run_times": {"this_property": ["r²SCAN relaxation in a fixed cell for the elastic constants, 13 runs (28 atoms, 48 k-points): from 30 s (5 steps) to 63 s (9 steps) on 16 vCPUs (AMD EPYC), summing to 11 min."]}}